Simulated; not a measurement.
{"formula": "Cu4HfSe4", "space_group": "I-42m", "property": "phonon spectrum", "method": {"name": "harmonic phonons by finite displacements in r²SCAN", "program": "The DFT code for the forces and phonopy 4.13 for the interpolation, with our own scripts for the force constants and sums", "known_error": "In our tests of r²SCAN on insulators without moments, the highest optical frequency at Γ, without any longitudinal shift, was typically 1.3% from the measured one (91 crystals) and the entropy at 298 K 1.2% (62), with nine in ten within about 6 and 4%, but one soft polar mode was 30% too low."}, "notes": ["The force constants are from frozen waves at 4 distinct wavevectors, on a superlattice that is at least 11 Å across.", "The LO–TO splitting is from Born charges and ε∞ found by perturbation theory with r²SCAN.", "The optical frequencies at Γ are without the shift of the longitudinal modes.", "The sums over the modes are given whether or not the crystal survives to each temperature, and leave out anharmonicity and thermal expansion.", "An instability between the calculated wavevectors could be missed, as could a weak one to a uniform strain.", "The Debye temperature is that of a Debye spectrum with the same mean frequency, and can lie far from the usual one, which rests on the sound waves.", "The dispersion's lines are in the reciprocal axes of the conventional cell, and run from Γ up to the wave that doubles the primitive cell. A point with * is interpolated, which is least sure for the lowest branches, and can make a real mode imaginary. At ζ = 0 the longitudinal modes have their shift for that direction.", "Wavevectors q are in the reciprocal axes of the conventional cell.", "The values leave out spin–orbit coupling.", "The remaining notes are on the crystal's structure and ground state.", "r²SCAN puts Cu's and Ag's filled d levels too high, so such a compound's gap is typically 0.6 to 1.1 eV too narrow, and can close."], "values": {"has_imaginary_modes": false, "highest_frequency_cm-1": 276, "optical_frequencies_at_gamma_cm-1": [65, 65, 75, 98, 98, 101, 104, 104, 112, 135, 135, 145, 148, 158, 159, 159, 160, 161, 161, 165, 251, 265, 265, 265], "highest_longitudinal_frequency_at_gamma_cm-1": 272, "frequencies_at_zone_boundary_cm-1": {"q = (1/2, 1/2, 0)": [41, 43, 52, 65, 68, 73, 94, 104, 106, 113, 114, 119, 124, 132, 141, 152, 154, 155, 162, 163, 164, 164, 165, 250, 263, 267, 271], "q = (0, 0, 1)": [45, 45, 61, 61, 68, 79, 88, 88, 105, 105, 107, 118, 118, 140, 140, 152, 152, 154, 154, 164, 165, 165, 168, 240, 265, 265, 276], "q = (1/2, 0, 1/2)": [49, 49, 61, 63, 72, 84, 93, 99, 102, 106, 112, 116, 121, 133, 135, 153, 155, 156, 157, 162, 162, 167, 168, 244, 263, 269, 271]}, "dispersion_cm-1": {"(ζ, 0, 0)": {"ζ = 0": [0, 0, 0, 65, 65, 75, 98, 99, 101, 104, 104, 112, 135, 135, 145, 148, 158, 159, 160, 160, 161, 164, 165, 251, 265, 265, 272], "ζ = 1/2*": [45, 53, 62, 67, 70, 80, 93, 101, 102, 106, 112, 114, 125, 126, 139, 154, 155, 156, 156, 160, 163, 167, 168, 244, 263, 270, 270], "ζ = 1": [45, 45, 61, 61, 68, 79, 88, 88, 105, 105, 107, 118, 118, 140, 140, 152, 152, 154, 154, 164, 165, 165, 168, 240, 265, 265, 276]}, "(ζ, ζ, 0)": {"ζ = 0": [0, 0, 0, 65, 65, 75, 98, 99, 101, 104, 104, 112, 135, 135, 145, 148, 158, 159, 160, 160, 161, 164, 165, 251, 265, 265, 272], "ζ = 1/4*": [39, 43, 57, 63, 65, 73, 94, 101, 105, 108, 109, 113, 121, 137, 142, 152, 155, 156, 159, 160, 164, 165, 167, 249, 264, 266, 272], "ζ = 1/2": [41, 43, 52, 65, 68, 73, 94, 104, 106, 113, 114, 119, 124, 132, 141, 152, 154, 155, 162, 163, 164, 164, 165, 250, 263, 267, 271]}, "(0, 0, ζ)": {"ζ = 0": [0, 0, 0, 65, 65, 75, 98, 98, 101, 104, 104, 112, 135, 135, 145, 148, 159, 159, 160, 161, 161, 162, 165, 251, 265, 265, 272], "ζ = 1/2*": [30, 30, 53, 64, 64, 71, 93, 93, 102, 105, 105, 112, 138, 138, 139, 147, 155, 155, 158, 163, 164, 164, 166, 245, 265, 265, 274], "ζ = 1": [45, 45, 61, 61, 68, 79, 88, 88, 105, 105, 107, 118, 118, 140, 140, 152, 152, 154, 154, 164, 165, 165, 168, 240, 265, 265, 276]}}, "density_of_states": {"bin_width_cm-1": 20, "percent_of_modes": [0, 1, 9, 11, 6, 17, 10, 16, 15, 0, 0, 0, 4, 11]}, "mean_frequency_cm-1": 137, "mean_frequency_by_element_cm-1": {"Cu": 115, "Hf": 143, "Se": 158}, "debye_temperature_of_the_mean_frequency_K": 263, "widest_gap_cm-1": 72, "branch_groups": [{"branches": 23, "range_cm-1": [0, 168], "kinetic_energy_percent": {"Cu": 51, "Se": 39}}, {"branches": 1, "range_cm-1": [240, 251], "kinetic_energy_percent": {"Se": 94}}, {"branches": 3, "range_cm-1": [263, 276], "kinetic_energy_percent": {"Se": 68, "Hf": 26}}], "zero_point_energy_meV_per_atom": 25.5, "vibrational_free_energy_meV_per_atom": {"50 K": 25, "100 K": 19, "200 K": -4, "298 K": -39, "600 K": -190, "1000 K": -450}, "vibrational_entropy_J_per_K_mol_atoms": {"50 K": 5.3, "100 K": 15.0, "200 K": 29.4, "298 K": 38.7, "600 K": 55.8, "1000 K": 68.4}, "isochoric_heat_capacity_J_per_K_mol_atoms": {"50 K": 9.8, "100 K": 18.0, "200 K": 22.7, "298 K": 23.9, "600 K": 24.7, "1000 K": 24.8}, "isochoric_specific_heat_at_298_K_J_per_g_K": 0.287, "mean_on_site_force_constant_N_per_m": {"Cu": 57, "Hf": 281, "Se": 138}, "rms_displacement_along_one_axis_at_298_K_Å": {"Cu": 0.124, "Hf": 0.076, "Se": 0.099}, "rms_displacement_along_one_axis_at_0_K_Å": {"Cu": 0.052, "Hf": 0.03, "Se": 0.042}, "rms_displacement_by_axis_at_298_K_Å": {"Cu": {"c": 0.122, "perpendicular to c": 0.125}, "Hf": {"c": 0.077, "perpendicular to c": 0.075}, "Se": {"c": 0.1, "perpendicular to c": 0.098}}}, "structure": {"cell": {"a": 5.704, "c": 11.436}, "sites": [["Cu", "4c", 0, 0.5, 0], ["Cu", "4e", 0, 0, 0.2449], ["Hf", "2a", 0, 0, 0], ["Se", "8i", 0.2446, 0.2446, 0.3729]], "relaxed_in": "r²SCAN", "starting_structure": "a calculated one from the Alexandria database"}, "ground_state": {"method": "r²SCAN", "program": "dft", "energy_above_hull_meV_per_atom": 48, "magnetic_order": "none"}, "notes_on_the_results": {"notes": ["The zone's boundary is listed only where a wave doubles the cell. The softest mode there has 51% of its kinetic energy on Cu and 49% on Se, and moves the atoms mostly perpendicular to c. Cu moves furthest."]}, "run_times": {"this_property": ["r²SCAN single point, 11 runs (9 atoms, 128 k-points): 11 to 21 s each on 4 vCPUs (AMD EPYC), summing to 3.5 min.", "r²SCAN single point, 29 runs (18 atoms, 64 k-points): 13 to 47 s each on 16 vCPUs, summing to 13 min.", "r²SCAN DFPT permittivity and Born charges with their ground state (9 atoms, 75 k-points, further k-points of its own for the field's response): 53 s on 4 vCPUs (Intel Xeon 6975P-C).", "phonopy, phonon spectrum and thermal properties from given force constants (9 atoms): 2 s on 4 vCPUs (Intel Xeon).", "phonopy, phonon density of states from given force constants (9 atoms): 2 s on 4 vCPUs (Intel Xeon).", "phonopy, phonon dispersion from given force constants (9 atoms): 1 s on 4 vCPUs (Intel Xeon).", "Together these used 3.8 vCPU-hours."]}}